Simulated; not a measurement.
{"formula": "ZrRh5Si", "space_group": "P4/mmm", "property": "electric field gradients and quadrupole couplings", "method": {"name": "r²SCAN", "program": "dft", "known_error": "In our tests on 74 crystals, 83 quadrupole couplings of various elements lay typically 10% from the measured ones, and within 25% four times in five, though small ones can be far off."}, "notes": ["The gradients are for atoms at rest. Vzz is the tensor's principal value of largest size. A coupling is the size of eQVzz/h, for the isotope's tabulated quadrupole moment Q (Stone, IAEA, INDC(NDS)-0833, 2021). A site's number counts its element's sites in the structure's order."], "caution": "Some of these results are doubtful; see the notes after them.", "structure": {"cell": {"a": 3.971, "c": 6.619}, "sites": [["Zr", "1a", 0, 0, 0], ["Rh", "1c", 0.5, 0.5, 0], ["Rh", "4i", 0, 0.5, 0.2936], ["Si", "1d", 0.5, 0.5, 0.5]], "relaxed_in": "r²SCAN", "starting_structure": "a calculated one from the Alexandria database"}, "values": {"sites": {"Zr": {"Vzz_1e21_V_per_m2": -0.28, "asymmetry": 0.0, "Vzz_axis": "along c", "isotope": "91Zr", "quadrupole_coupling_size_MHz": 1.18, "highest_NQR_line_MHz": 0.353}, "Rh1": {"Vzz_1e21_V_per_m2": -10.9, "asymmetry": 0.0}, "Rh2": {"Vzz_1e21_V_per_m2": -3.85, "asymmetry": 0.27}, "Si": {"Vzz_1e21_V_per_m2": 1.08, "asymmetry": 0.0}}}, "ground_state": {"method": "r²SCAN", "program": "dft", "energy_above_hull_meV_per_atom": 62, "magnetic_order": "none"}, "notes_on_the_results": {"notes": ["At Zr, a coarser mesh of k-points changes the gradient by 7%.", "At Rh1, Rh2 and Si, a coarser mesh of k-points may change the gradient by up to a quarter, or by 0.04 × 10²¹ V/m² where it is small."]}, "run_times": {"this_property": ["r²SCAN single point with electric field gradients (7 atoms, 3,872 k-points): 13 s on 16 vCPUs (AMD EPYC).", "r²SCAN single point with electric field gradients (7 atoms, 1,728 k-points): 26 s on 4 vCPUs (Intel Xeon).", "Together these used 5.2 vCPU-minutes."]}}